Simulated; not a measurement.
{"property": "adsorption energy", "adsorbate": "WF6", "adsorbate_name": "tungsten hexafluoride", "adsorbate_formula": "F6W", "surface": "bare WC(0001), ending in W", "series": ["Adsorption of WF6 on the bare close-packed faces of TiN, TaN and WC, changing the compound"], "definition": "The energy of the slab with one adsorbate, less those of the relaxed clean slab and the free adsorbate, so that a negative one means binding. It has no zero-point, thermal or spin–orbit term.", "method": "Plane-wave PAW DFT, with a dipole correction and Gaussian smearing of 0.2 eV, extrapolated to none. r²SCAN+rVV10 relaxed the slabs at a cutoff of 570 eV with a shifted 2×2 mesh, and their energies are single points with a Γ-centred 3×3 mesh. rev-vdW-DF2 and vdW-DF2 each relaxed the lowest structure and its references again, with no search of its own (so a looser form may be lower in it) and with the slab scaled to its own lattice, at 510 eV (570 for vdW-DF2). The free adsorbate is in a box, at Γ with 0.01 eV of smearing. The DFT code's cutoffs are the middle of a smooth edge, and its single points have its search for lower electronic states. The slab's runs have no spin, and that with the adsorbate was tested for a magnetic state.", "slab": "The slab was cut from the bulk crystal, with 7 atomic layers, and W outermost on both sides. The lowest 3 are held at the bulk's places. Its cell has 48 W and 36 C, and one adsorbate on one side, which is 1.14 per nm².", "search": "The learned potential PET-MAD with D3 and another learned potential proposed poses from 240 starts and 48 further moves. DFT took a few steps in 11 trials, and went on to relax 5. The search was for the whole molecule, and didn't look for its reactions, whose products may lie much lower. Starts were put in contact, so a barrier may lie between the gas and a structure here.", "known_errors": "Against 5 measured energies of small molecules on RuO₂, IrO₂ and TiN, r²SCAN+rVV10 failed our check. It missed them by 0.47 eV on average (41% of their mean), mostly binding too strongly. The other methods' errors in the energies were 31% in rev-vdW-DF2, 17% in vdW-DF2 and 36% in RPBE. None of those adsorbates had F or W. Against the RPA on its own structures, on Cu, Ru, Mo and TiN, r²SCAN+rVV10 bound molecules more strongly by 0.42 eV on average (44%, in 38 cases), and atoms and radicals by 0.45 eV (12%, in 17). rev-vdW-DF2 did so by 21% and 13%. In 70 random cases, two searches that were at least as thorough as this one differed by over 0.05 eV in five (by up to 1.2 eV, or about 50%), and in a sixth only one of them found a minimum with the molecule whole. So a lower structure is missed in a few per cent or more. In 25 cases, 1.3 to 2 times the area moved the energy by 0.02 eV on average (1%), and 0.19 at most. On ten metallic faces two more held layers moved CO's and O's energies by 0.06 eV on average (2%), and by 0.13 at most.", "adsorption_energy_eV": {"r²SCAN+rVV10": -1.83, "rev-vdW-DF2": -1.56, "vdW-DF2": -1.26}, "agreement": "The 3 functionals agree on the sign. They span 0.57 eV, or 31% of r²SCAN+rVV10's value.", "lower_product_from_another_start": {"about": "So in r²SCAN+rVV10 the whole adsorbate is at best metastable. The barrier to this wasn't calculated and may be high, and other products may lie lower.", "binding": "It is split into F4W (bonded to the surface's W) and 2 × F (bonded to the surface's W). Within the adsorbate 2 W–F bonds opened.", "energy_from_the_same_zero_eV": {"r²SCAN+rVV10": -3.3, "rev-vdW-DF2": -2.97, "vdW-DF2": -2.71}}, "log10_of_the_desorption_rate_per_s": {"about": "Only an estimate, which takes the binding energy for the barrier. Its prefactor of 1e16 per second is assumed, and could be off by two or three powers of ten. Each 0.1 eV of error in the energy is about another, and r²SCAN+rVV10 mostly binds too strongly, so the true rate is probably higher, and may lie outside the range. A reaction may come first.", "150 °C": {"r²SCAN+rVV10": -6, "range_over_the_functionals": [-6, 1]}, "300 °C": {"r²SCAN+rVV10": 0, "range_over_the_functionals": [0, 5]}}, "in_r²SCAN+rVV10": {"geometry": {"about": "A bond here is a distance within 0.4 Å of the sum of two covalent radii, or 0.3 Å with H.", "binding": "3 of its F are each bonded to 1 W of the surface.", "bonds_to_the_surface": {"adsorbate F (which had bonds to 1 W) to surface W (which had 3 C among its neighbours)": {"ang": [2.1, 2.1, 2.12], "bond_index_ICOBI": [0.32, 0.31, 0.3]}}, "height_of_its_lowest_F_over_the_outermost_W_ang": 2.12, "its_most_changed_bonds_free_and_adsorbed_ang": {"W–F": [[1.838, 2.016], [1.838, 2.012], [1.838, 1.999], [1.838, 1.866]]}, "largest_move_in_the_slab_but_for_H_ang": {"W": 0.09}, "shortest_distance_to_its_periodic_images_ang": 6.71}, "parts_of_the_energy_eV": {"straining_the_slab": 0.25, "straining_the_adsorbate": 2.84, "joining_the_two_in_those_shapes": -4.92}, "rVV10's_term_within_the_whole_eV": -0.53, "bader_charges_e": {"net_on_the_adsorbate's_atoms": -1.2, "at_its_closest_bonds_before_and_after": {"adsorbate F (which had bonds to 1 W)": [-0.58, -0.72], "surface W (which had 3 C among its neighbours)": [0.72, 1.03]}}, "dipole_of_the_free_adsorbate_debye": 0.0, "work_function_clean_and_covered_eV": [5.17, 5.88], "d_band_centre_of_the_clean_site_from_the_fermi_level_eV": {"W": 0.42}, "other_relaxed_structures": [{"binding": "3 of its F are each bonded to 1 W of the surface.", "closest_bonds": ["adsorbate F (which had bonds to 1 W) to surface W (which had 3 C among its neighbours), 2.06 Å", "adsorbate F (which had bonds to 1 W) to surface W (which had 3 C among its neighbours), 2.06 Å"], "energy_from_the_same_zero_eV": -1.74}], "structure": {"about": "In Å, from the slab's nearest atom, with z along the outward normal.", "cell_ang": [[10.071, 0.0, 0.0], [-5.035, 8.721, 0.0], [0.0, 0.0, 29.0]], "adsorbate": ["W 1.90 -0.29 2.64", "F 1.31 0.72 4.09", "F 2.86 -1.94 2.05", "F 2.29 1.60 2.08", "F 0.06 0.29 2.08", "F 3.57 -0.14 3.42", "F 0.95 -1.66 3.42"], "nearest_atoms_of_the_slab": ["W 0.00 0.00 0.00", "W 2.59 1.49 0.00", "W 2.59 -1.50 0.00", "W 5.11 -2.91 -0.10", "W 2.55 -4.38 -0.10", "W 0.03 2.94 -0.09", "W 2.56 4.37 -0.09", "W -2.48 1.46 -0.09", "W 5.11 0.00 -0.09", "W 0.04 -2.93 -0.08", "W -2.48 -1.46 -0.09", "W 5.08 2.91 -0.09", "C 4.24 -1.45 -1.44", "C 1.74 2.90 -1.43", "C 1.73 -2.90 -1.44", "C -0.79 1.44 -1.44", "C 1.73 -0.01 -1.37"]}}, "as_the_other_functionals_relaxed_it": {"rev-vdW-DF2": {"lattice_longer_by_percent": 0.3, "bond_from_its_F_to_W_ang": 2.11}, "vdW-DF2": {"lattice_longer_by_percent": 2.4, "bond_from_its_F_to_W_ang": 2.15}}, "orbital_levels_from_the_vacuum_eV": {"about": "An empty level within 1.2 eV of the vacuum is left out.", "r²SCAN+rVV10": {"free_adsorbate": {"highest_filled": -11.17, "lowest_empty": -5.23}}}, "runs_below": "They are those on the slab with its adsorbate, and any that ran out of memory. The references' had like inputs, and are left out with their warnings. The first steps were stopped after six on purpose, which the DFT code can call a failure.", "run_times": ["relaxations with a learned potential, and not DFT (91 atoms): 24 s on one shared H100.", "search for poses with the learned potential PET-MAD-S 1.6.0 and D3 (91 atoms): 903 s on 16 vCPUs (AMD EPYC).", "r²SCAN+rVV10 first steps from several poses in the DFT code, 4 runs (91 atoms): 153 to 775 s each on 8 vCPUs (AMD EPYC, Intel Xeon).", "r²SCAN+rVV10 relaxation (91 atoms): 391 s on 8 vCPUs (Intel Xeon).", "r²SCAN+rVV10 single point (91 atoms): 1,338 s on 16 vCPUs (Intel Xeon).", "r²SCAN+rVV10 single point, 3 runs (91 atoms): 603 to 667 s each on 8 vCPUs (Intel Xeon).", "rev-vdW-DF2 relaxation, 2 runs (91 atoms): 108 to 127 s each on 8 vCPUs (AMD EPYC).", "rev-vdW-DF2 single point, 2 runs (91 atoms): 127 to 184 s each on 8 vCPUs (Intel Xeon).", "vdW-DF2 relaxation, 2 runs (91 atoms): 176 to 249 s each on 8 vCPUs (Intel Xeon).", "vdW-DF2 single point, 2 runs (91 atoms): 227 to 360 s each on 8 vCPUs (Intel Xeon)."]}